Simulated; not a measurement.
{"formula": "TiO2", "space_group": "I4_1/amd", "property": "a dopant's or impurity's charge states, levels and formation energy", "of": {"defect": "interstitial Mg"}, "series": ["Guests between the atoms in TiO2 (I4_1/amd)", "Mg between the atoms in different crystals"], "results": {"r²SCAN": {"method": {"name": "r²SCAN supercell at one k-point, searched from several starting structures in PBEsol, corrected for its size, and set against HSE06's band edges, with the energies of the states that are stable or nearly so from a larger supercell of 144 atoms", "program": "VASP 6.6.1 for the supercells and the alignment of the band edges, and our DFT code for the host's permittivities, gap in HSE06 and competing phases, with our own scripts for the search, the relaxations and the size correction", "known_error": "As it's run here, against 10 measured levels of interstitials (all in Si or Ge), this method was 0.08 eV off on average, or 7% of the gap (18% at worst), where guessing mid-gap is 27% off. Any that it didn't find in the gap (2) count as at its edge. That passed our mark. The tests of the method as it's run here weren't blind: the calculation, and our rules for which values count, were refined after results on those cases had been seen, though nothing was fitted to them. Formation energies were checked only for 8 interstitial 3d metals in Si, and were 0.43 eV (16%) from measured ones on average, and mostly too low.", "formation_energies": "They are VASP's, all lowered by 0.03 eV, which is our DFT code's difference from it on single points at a charge of +2, each with its own elements. That is because VASP's PAW files here are lighter."}, "values": {"host_band_gap_in_HSE06_eV": 3.63, "stable_charges": [2, 1, 0], "further_charges_may_be_stable": true, "transition_levels": [{"charges": "+2/+1", "rests_on": "a hydrogen-like model with r²SCAN's band mass", "above_valence_band_eV": 3.62, "below_conduction_band_eV": 0.02, "kind": "shallow donor"}, {"charges": "+1/0", "rests_on": "a hydrogen-like model with r²SCAN's band mass", "above_valence_band_eV": 3.63, "below_conduction_band_eV": 0.0, "kind": "shallow donor"}], "formation_energy_with_fermi_level_at_valence_band_top_eV": {"+2": -6.14, "+1": -2.53, "0": 1.1}, "formation_energy_with_fermi_level_in_mid_gap_eV": -2.51, "growth_for_these_energies": {"favours_the_defect": "most", "chemical_potentials_from_elements_at_0_K_eV": {"Mg": -2.3}, "in_equilibrium_with": ["solid Mg₂Ti₇O₁₅ from the Materials Project", "solid Ti₅O₉"]}}, "bader_charges": {"method": "Bader's partition of r²SCAN's density in our DFT code, on VASP's structures and spins, in units of e. They are usually much smaller than formal charges.", "by_the_cell's_charge": {"+2": {"guest": 1.74, "nearest_neighbours": [{"element": "O", "count": 5, "mean_charge": -1.33, "in_the_perfect_crystal": -1.19}]}}}, "second_code": {"method": "Our DFT code repeated the stable states in r²SCAN as single points on VASP's structures and spins, with its own PAW files and its own energies of the elements. It then searched each for a lower electronic state, with the spin free and the atoms held. The structures, the band edges, any change in a larger supercell and any hydrogen-like estimate are taken from the first calculation, so those aren't checked.", "formation_energy_from_the_elements_in_mid_gap": {"VASP_eV": -4.79, "dft_eV": -4.81, "difference_as_percent": -0.6}, "search_by_charge": {"+2": "It found no state more than 0.05 eV lower."}}}, "HSE06": {"method": {"name": "HSE06 supercell at one k-point, with the atoms relaxed from where r²SCAN left them after a search in PBEsol, and corrected for its size, with r²SCAN's changes of energy in a larger supercell of 144 atoms", "program": "Our DFT code, after the semilocal runs in VASP 6.6.1, with our own scripts for the search, the relaxations and the size correction", "known_error": "As it's run here, against 9 measured levels of interstitials (all in Si or Ge), this method was 0.13 eV off on average, or 12% of the gap (28% at worst), where guessing mid-gap is 26% off. Any that it didn't find in the gap (2) count as at its edge. That missed our pass mark, since it lacked over a fifth of the levels. It gave no value for 1 more. The tests of the method as it's run here weren't blind: the calculation, and our rules for which values count, were refined after results on those cases had been seen, though nothing was fitted to them."}, "values": {"host_band_gap_eV": 3.67, "stable_charges": [2, 1, 0], "further_charges_may_be_stable": true, "transition_levels": [{"charges": "+2/+1", "rests_on": "a hydrogen-like model with r²SCAN's band mass", "above_valence_band_eV": 3.65, "below_conduction_band_eV": 0.02, "kind": "shallow donor"}, {"charges": "+1/0", "rests_on": "a hydrogen-like model with r²SCAN's band mass", "above_valence_band_eV": 3.67, "below_conduction_band_eV": 0.0, "kind": "shallow donor"}]}}, "DD-RSH-CAM": {"method": {"name": "DD-RSH-CAM supercell at one k-point, with the atoms relaxed from where r²SCAN left them after a search in PBEsol, and corrected for its size, with r²SCAN's changes of energy in a larger supercell of 144 atoms", "program": "Our DFT code, after the semilocal runs in VASP 6.6.1, with our own scripts for the search, the relaxations and the size correction", "known_error": "As it's run here, against 9 measured levels of interstitials (all in Si or Ge), this method was 0.23 eV off on average, or 20% of the gap (54% at worst), and mostly too high, where guessing mid-gap is 26% off. Any that it didn't find in the gap (2) count as at its edge. That missed our pass mark, since it lacked over a fifth of the levels. It gave no value for 1 more. The tests of the method as it's run here weren't blind: the calculation, and our rules for which values count, were refined after results on those cases had been seen, though nothing was fitted to them."}, "values": {"host_band_gap_eV": 4.66, "stable_charges": [2, 1, 0], "further_charges_may_be_stable": true, "transition_levels": [{"charges": "+2/+1", "above_valence_band_eV": 4.21, "below_conduction_band_eV": 0.45}, {"charges": "+1/0", "above_valence_band_eV": null, "below_conduction_band_eV": null}], "capture_of_a_carrier": {"charge_before": 1, "captures": "hole", "zero_phonon_line_eV": 4.21, "relaxation_energy_eV": 0.93, "mean_phonon_energy_meV": 92, "huang_rhys_factor": 10.1, "classical_barrier_to_nonradiative_capture_eV": 2.89, "emission_peak_if_radiative_eV": 3.28, "emission_width_at_300_K_eV": 0.71}}}}, "agreement": "The functionals r²SCAN, HSE06 and DD-RSH-CAM agree that this defect can turn positive (a donor level), and that it is stable at a charge of +2, +1 and 0. A level counts here however deep it is, and needn't dope the crystal. Further charges may be stable in each. Of the levels that can be compared, (+2/+1) differs most: r²SCAN, HSE06 and DD-RSH-CAM put it 100%, 99% and 90% of the way up their gaps, and differ by 10% of the gap. In r²SCAN and HSE06 it is taken as shallow, with a hydrogen-like model's depth. Levels that aren't settled in DD-RSH-CAM are left out of this comparison, and may differ more. These results aren't independent: the hybrids start from r²SCAN's structures and spins, or from each other's, and try no other charge, and r²SCAN takes HSE06's band edges.", "formation_energy_from_the_elements_in_mid_gap": {"about": "The guest comes from its element at 0 K, and any atom that it replaces returns to its own, so no compound limits their chemical potentials. The Fermi level is in the middle of HSE06's gap, and each method has its own lowest charge there. The elements have r²SCAN's structures and magnetic orders in each method, but for weak moments and moves worth under 0.05 eV, and any change that r²SCAN found in a larger supercell is added in each. Unless it's noted otherwise, the r²SCAN and rev-vdW-DF2 values are VASP's, shifted by our DFT code's difference from it on single points in r²SCAN. The HSE06 value comes from the same code and supercells as its levels, with no dispersion forces. The rev-vdW-DF2 value comes from single points in VASP on r²SCAN's structures and spins, at each charge within 0.5 eV of the lowest in r²SCAN. HSE06's and rev-vdW-DF2's formation energies haven't been checked against measurements.", "r²SCAN": {"program": "VASP, shifted towards our DFT code", "charge": 2, "energy_eV": -4.81}, "HSE06": {"program": "our DFT code", "charge": 2, "energy_eV": -4.94, "by_charge_with_fermi_level_at_valence_band_top_eV": {"+2": -8.61}}, "rev-vdW-DF2": {"program": "VASP, shifted towards our DFT code", "charge": 2, "energy_eV": -4.5}, "agreement": {"on_the_sign": "they agree", "spread_eV": 0.44, "spread_as_percent_of_the_mean_size": 9}}, "explaining_quantities": {"about": "These are for the first supercell, and the charges that came out stable, except those whose energy is only an estimate. Each functional relaxes from the last one's structure, and stops once it's predicted to gain under 8 meV more (16 in r²SCAN, after its first step), so distances may be a few hundredths of an Å off its own minimum, or still the last one's. One k-point can split bonds that should be equal, by as much as 6% for a soft centre in a narrow gap, and so a splitting of that size doesn't show a real distortion. A guest's move off its site may be false too. Orbitals are Kohn–Sham ones at the supercell's one k-point, which misses the band edges, and count from that functional's own valence-band top with no correction for the cell's charge, so they aren't transition levels. The nearest atoms needn't all be bonded.", "host_band_edges_on_r²SCAN's_structure_with_the_mean_potentials_aligned": {"r²SCAN": {"valence_band_top_eV": 0.0, "conduction_band_bottom_eV": 2.51}, "HSE06": {"valence_band_top_eV": -0.63, "conduction_band_bottom_eV": 3.0}}, "host_static_permittivity_in_r²SCAN_principal_values": [27.2, 58.1, 58.1], "r²SCAN": {"moments_and_shares": "within VASP's atomic spheres", "by_charge": {"+2": {"no_atom_moved_in_this_functional": true, "nearest_atoms_Å": {"O": [1.94, 1.94, 1.96, 1.96, 2.12]}, "largest_move_of_a_host_atom_Å": 0.16, "the_cell's_moment_μB": 0, "highest_filled_orbital": {"eV": -0.07, "percent_on_the_guest": 0}, "lowest_empty_orbital": {"eV": 2.94, "percent_on_the_guest": 0}}}}, "HSE06": {"moments_and_shares": "Hirshfeld's and Voronoi's, in our DFT code", "by_charge": {"+2": {"nearest_atoms_Å": {"O": [1.92, 1.92, 1.96, 1.96, 2.13]}, "largest_move_of_a_host_atom_Å": 0.16, "the_cell's_moment_μB": 0, "highest_filled_orbital": {"eV": -0.05, "percent_on_the_guest": 0}, "lowest_empty_orbital": {"eV": 4.16, "percent_on_the_guest": 0}}}}, "DD-RSH-CAM": {"moments_and_shares": "Hirshfeld's and Voronoi's, in our DFT code", "by_charge": {"+2": {"nearest_atoms_Å": {"O": [1.91, 1.91, 1.95, 1.95, 2.14]}, "largest_move_of_a_host_atom_Å": 0.18, "the_cell's_moment_μB": 0, "highest_filled_orbital": {"eV": -0.06, "percent_on_the_guest": 0}, "lowest_empty_orbital": {"eV": 5.13, "percent_on_the_guest": 0}}, "+1": {"nearest_atoms_Å": {"O": [1.9, 1.91, 1.94, 1.94, 2.12]}, "largest_move_of_a_host_atom_Å": 0.25, "the_cell's_moment_μB": 1, "moment_on_the_guest_μB": 0.0, "highest_filled_orbital": {"eV": 2.73, "percent_on_the_guest": 0}, "lowest_empty_orbital": {"eV": 5.17, "percent_on_the_guest": 0}}}}}, "structure": {"host": {"relaxed_in": "r²SCAN", "relaxed_by": "our DFT code", "origin_choice": 2, "cell": {"a": 3.778, "c": 9.58}, "sites": [["Ti", "4a", 0, 0.75, 0.125], ["O", "8e", 0, 0.25, 0.0823]], "starting_structure": "a measured one from the Crystallography Open Database"}, "defect_in_r²SCAN": {"supercell_vectors_Å": [[0.0, 0.0, 9.58], [-7.555, 7.555, 0.0], [-9.444, -1.889, 4.79]], "the_16_nearest_atoms_from_the_guest_by_charge_Å": {"+2": [["O", 1.93, 0.0, 0.11], ["O", -1.93, -0.01, 0.11], ["O", -0.01, 1.75, 0.88], ["O", 0.01, -1.75, 0.89], ["O", 0.01, -0.01, -2.12], ["Ti", -2.01, -0.01, -1.93], ["Ti", 2.02, 0.0, -1.92], ["Ti", -1.97, -1.99, 0.52], ["Ti", 1.98, 1.98, 0.52], ["Ti", -2.0, 1.97, 0.53], ["Ti", 2.01, -1.98, 0.52], ["O", -1.92, 1.88, -1.46], ["O", -1.9, -1.9, -1.46], ["O", 1.93, 1.89, -1.46], ["O", 1.94, -1.89, -1.46], ["O", 0.02, -0.01, 3.35]]}}}, "notes": {"on all the methods": ["Charges from +2 to 0 were calculated, in a supercell of 72 atoms whose images lie 9.6 Å apart. There, at one mean-value k-point, away from Γ, VASP relaxed 20 defect structures with PBEsol, and then, with r²SCAN, the best at each charge that the defect held. A relaxation stops, often at its first step in the second functional, once it is predicted to gain under 4 meV more in the first or 8 meV in the second (16 after its first step), and that gain is counted. One that runs out of steps may have up to 50 meV left. The size correction (after Kumagai and Oba) uses a static permittivity of 27 to 58 by axis. Of the structures in PBEsol, 12 began from random places, at a charge of +2. Where PBEsol left other forms near the best there, the lowest few were relaxed in r²SCAN too. That stage found no clearly lower state that is counted.", "Only its likeliest places and some random ones were calculated, so a lower one may have been missed.", "A guest that takes a host atom's site, and leaves that atom between the others, can count as this defect too, but the search often misses such forms. The values aren't compared with those of the two as separate defects, which may cost less.", "Only the nearest neighbours are listed, so longer bonds may be left out.", "Every value leaves out spin–orbit coupling, which in r²SCAN hardly changes the host's gap.", "The host was relaxed with its symmetry kept. On a coarser k-mesh that both codes took, VASP's gap with the supercell's PAW files differs from our DFT code's in HSE06 by −0.082 eV (−2.3%), and in DD-RSH-CAM by −0.095 eV (−2.1%). The conduction-band bottom is set by our DFT code's gap, so depths below it from VASP's cells would change by as much against VASP's own.", "DD-RSH-CAM's share of exact exchange comes from the electronic permittivity in r²SCAN, and wasn't made self-consistent. Fitted to the screening in the random-phase approximation on r²SCAN's bands, its inverse range is 1.39 Å⁻¹.", "The search can still miss a lower structure. In 91 settled defects of a random sample, twelve further random starting structures at each charge that they held lowered the least energy at some Fermi level by over 0.1 eV in 11, in r²SCAN's first supercell. The median of those falls was 0.4 eV (17% of the gap), and the largest 1.9 eV. Counting unstable charges too, 27 of 424 states fell by over 0.1 eV. This record's values include no such further random structures.", "To scale any error here, 0.1 eV is 2.8% of this crystal's gap in HSE06. The tests and other runs of ours that the methods' notes cite mostly used earlier builds of the programs."], "on r²SCAN": ["Aligned by the mean electrostatic potential, HSE06's valence-band top lies 0.63 eV below r²SCAN's, and its conduction-band bottom 0.49 eV above r²SCAN's, whose gap is 2.51 eV with the supercell's settings. Unless it is said below, a deep level stays put while those edges move, so its depth changes by that edge's shift.", "With r²SCAN, VASP also relaxed the states that are stable or nearly so in a larger supercell, of 144 atoms whose images lie 12.2 Å apart, and corrected them likewise. That changed their energies by −0.04 eV at +2. The results include those changes, while the structures are the first cell's. Any other charge takes the change of the nearest one that was repeated. Counting from the valence-band top, the first cell alone gave (+2/+1) shallow, about 0.017 eV from the conduction-band bottom by a hydrogen-like model; (+1/0) shallow, under 0.01 eV from the conduction-band bottom by a hydrogen-like model.", "The level (+2/+1) is shallow: no deeper state of its electron was found by a search that began in PBEsol, and a hydrogen-like model with a calculated band mass of 0.63 free-electron masses binds it by roughly 0.017 eV. The level (+1/0) is shallow: no deeper state of its electron was found by a search that began in PBEsol, and a hydrogen-like model with a calculated band mass of 0.63 free-electron masses binds it by under 0.01 eV.", "At a charge of +2, it has 5 O at 1.94 to 2.12 Å.", "From its element at 0 K, whatever else that would form, it costs 2.30 eV less.", "No run was made at a negative charge, since the search stops where PBEsol shows no level of the defect's own for more electrons, so such a state isn't ruled out.", "O₂ is taken as no richer than at 1000 K and 1 bar, and all else is at 0 K. With the Fermi level less than 3.07 eV above the valence-band top its energy is below zero, so it would form until it had pushed the Fermi level back.", "In such a compound of Ti, HSE06's gap may be too wide as well as too narrow, and the levels' depths err with it. The edges' error also passes into the formation energies of charged states, and of those with a shallow or localised carrier.", "The chemical potentials rest on energies at 0 K in r²SCAN, by our DFT code, of the elements, the host and any competing phases, each relaxed within its symmetry and searched for lower magnetic states in small cells. Those phases were picked from lists of known and predicted crystals by earlier calculations and learned potentials' estimates, so one may have been missed. Unmeasured cells that seem to be only the host with a little of the guest weren't counted.", "The potentials depend on a compound of which our lists have no measured structure. If it isn't really so stable, the defect would usually cost less."], "on HSE06": ["Our DFT code then relaxed the perfect cell and two of the defect's structures in HSE06, on the same lattice. The perfect cell's atoms moved by up to 0.01 Å, which gained 0.06 eV, and the defect's structures were given the same moves beforehand. The valence-band top and the gap of 3.67 eV are HSE06's by our DFT code for the crystal's own cell, whose atoms were relaxed likewise, but on a k-mesh and with its symmetry kept. That widened the gap by 0.04 eV.", "At each structure's end our DFT code searched for a lower electronic state, with the net spin free. The atoms were held in that search, so it can miss a state that is lower only once they have moved. For the states that count it found none more than 0.03 eV lower.", "With r²SCAN, VASP also relaxed the states that are stable or nearly so in a larger supercell, of 144 atoms whose images lie 12.2 Å apart, and corrected them likewise. That changed their energies by −0.04 eV at +2. HSE06 wasn't run in that cell, and its energies at those charges are given the same changes. Any other charge takes the change of the nearest one that was repeated.", "As the Fermi level rises through the gap, the defect's charge goes from +2 to +1, then 0. (+2/+1) is shallow: no deeper state of its electron was found, and a hydrogen-like model with a calculated band mass of 0.63 free-electron masses binds it by roughly 0.017 eV. (+1/0) is shallow: no deeper state of its electron was found, and a hydrogen-like model with a calculated band mass of 0.63 free-electron masses binds it by under 0.01 eV. No negative state was found to be stable in the gap.", "Counting from the valence-band top, the study from r²SCAN's energies, in HSE06's gap of 3.63 eV on r²SCAN's structure, has (+2/+1) shallow, about 0.017 eV from the conduction-band bottom by a hydrogen-like model; (+1/0) shallow, under 0.01 eV from the conduction-band bottom by a hydrogen-like model.", "At a charge of +2, it has 5 O at 1.92 to 2.13 Å.", "In HSE06 some of the charge is in a band at a charge of +1, so that state is left out.", "The defect's own relaxation in HSE06 gained 0.02 eV at +2.", "No run was made at a negative charge, since the search stops where PBEsol shows no level of the defect's own for more electrons, so such a state isn't ruled out.", "These further numbers aren't settled. A state at a charge of +1 isn't counted, since some of the charge is in a band. If it is counted, then by HSE06's own states, at +2 and +1, (+2/+1) lies 0.29 eV inside the conduction band. The energy of so spread an electron depends on the cell. At its one k-point, the perfect crystal's lowest empty level lies 0.46 eV above the conduction-band bottom, and the electron gains up to 0.16 eV by exchange with itself.", "A shallow level's depth isn't the hybrid's own, since the model takes the mass and permittivity that the study in r²SCAN used. In such a compound of Ti, HSE06's gap may be too wide as well as too narrow, and the levels' depths err with it."], "on DD-RSH-CAM": ["Our DFT code then relaxed the perfect cell and two of the defect's structures in DD-RSH-CAM, on the same lattice. The perfect cell's atoms moved by up to 0.03 Å, which gained 0.21 eV, and the defect's structures were given the same moves beforehand. The valence-band top and the gap of 4.66 eV are DD-RSH-CAM's by our DFT code for the crystal's own cell, whose atoms were relaxed likewise, but on a k-mesh and with its symmetry kept. That widened the gap by 0.09 eV. DD-RSH-CAM's share of exact exchange falls from 100% at short range to 17% at long range, which is the inverse of the crystal's electronic permittivity, and is half way between at 0.3 Å. Where a band edge is made of d levels whose shell isn't full, DD-RSH-CAM's gap can be far too wide: by 1 to 3 eV in the monoxides from MnO to NiO (Liu et al., 2020, J. Phys.: Condens. Matter 32, 015502). In our tests it is 0.7 eV too wide in TiO₂, whose shell is empty, and in LiCoO₂, whose cobalt has no moment, it is 6.5 eV where HSE06 gives 4.2.", "At each structure's end our DFT code searched for a lower electronic state, with the net spin free. The atoms were held in that search, so it can miss a state that is lower only once they have moved. For the states that count it found none more than 0.03 eV lower.", "With r²SCAN, VASP also relaxed the states that are stable or nearly so in a larger supercell, of 144 atoms whose images lie 12.2 Å apart, and corrected them likewise. That changed their energies by −0.04 eV at +2. DD-RSH-CAM wasn't run in that cell, and its energies at those charges are given the same changes. Any other charge takes the change of the nearest one that was repeated.", "As the Fermi level rises through the gap, the defect's charge goes from +2 to +1, then 0. (+2/+1) lies 4.21 eV above the valence-band top and 0.45 eV below the conduction-band bottom. (+1/0) isn't settled: at a charge of 0, a further electron may well be held like the one before it, but this method can't show by how much. It isn't known whether the defect can turn negative.", "Counting from the valence-band top, the study from r²SCAN's energies, in HSE06's gap of 3.6 eV, has (+2/+1) shallow, about 0.017 eV from the conduction-band bottom by a hydrogen-like model; (+1/0) shallow, under 0.01 eV from the conduction-band bottom by a hydrogen-like model.", "At a charge of +2, it has 5 O at 1.91 to 2.14 Å. At a charge of +1, with one unpaired electron and 83% of the atoms' spin on one Ti, it has 5 O at 1.90 to 2.12 Å.", "The defect's own relaxation in DD-RSH-CAM gained 0.04 eV at +2 and 0.50 eV at +1.", "At a charge of +1 the defect can capture a hole from the valence-band top, which frees 4.21 eV. The atoms then move, by 1.2 amu^½ Å in mass-weighted distance, and give 0.93 eV to phonons, so the emission peaks at 3.28 eV. Of that relaxation, 0.28 eV is the correction for the cell's size, mostly for the ions' polarisation beyond it. The motion and its forces are only those within the cell. By the forces that set off that motion, the phonons' mean energy is 92 meV, and so the Huang–Rhys factor is 10. That makes the band 0.69 eV wide at half its height in the cold, and 0.71 eV at 300 K. The two states' parabolas cross 2.9 eV up, which is the classical barrier to capture without light. Any error in DD-RSH-CAM's gap passes into these energies. Stiff modes rule the phonons' mean energy, so the Huang–Rhys factor is a lower bound. This hybrid's light, as it's calculated here, wasn't checked against measurement."]}, "run_times": ["HSE06 single point, with a search for lower states, in our DFT code (72 atoms): 13 s on one H200.", "HSE06 relaxation, with a search for lower states, in our DFT code, 3 runs (72 to 73 atoms): 12 to 29 s each on one H200.", "HSE06 band edges of the host in our DFT code (6 atoms): 8 s on 16 vCPUs (AMD EPYC).", "HSE06 relaxation of the host's own cell in our DFT code (6 atoms): 70 s on 8 vCPUs (Intel Xeon).", "HSE06 band edges of the host in our DFT code (6 atoms): 18 s on 8 vCPUs (AMD EPYC).", "DD-RSH-CAM single point, with a search for lower states, in our DFT code, 2 runs (72 to 73 atoms): 11 to 23 s each on one H200.", "DD-RSH-CAM relaxation, with a search for lower states, in our DFT code, 3 runs (72 to 73 atoms): 13 to 68 s each on one H200.", "DD-RSH-CAM band edges of the host in our DFT code (6 atoms): 13 s on 16 vCPUs (AMD EPYC).", "DD-RSH-CAM relaxation of the host's own cell in our DFT code (6 atoms): 35 s on 8 vCPUs (AMD EPYC).", "DD-RSH-CAM band edges of the host in our DFT code (6 atoms): 32 s on 8 vCPUs (AMD EPYC).", "HSE06 single point of a reference in our DFT code (2 atoms): 24 s on 8 vCPUs (AMD EPYC).", "r²SCAN single point, with a search for lower states, in our DFT code, 2 runs (72 to 73 atoms): 39 to 43 s each on 8 vCPUs (AMD EPYC).", "r²SCAN single point of a reference in our DFT code (2 atoms): 4 s on 8 vCPUs (AMD EPYC)."]}